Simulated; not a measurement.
{"formula": "K2TlSbI6", "space_group": "R3", "property": "Bader charges", "method": {"name": "r²SCAN+rVV10, with Bader's analysis of the density", "program": "our DFT code", "known_error": "In our tests on over 100 crystals, our DFT code's and VASP's mean charges of an element differed by 0.01 e in the median, and by about 0.3 e at most, in perchlorates, where our DFT code's match a calculation with all the electrons."}, "notes": ["A Bader charge is not an oxidation state: in a salt it's usually smaller, and in an alloy it also counts how the atoms share the space.", "Our own script averages the atoms' charges, and gives any maximum of the density on a bond between two like atoms of a non-metal or metalloid to those atoms.", "The values leave out spin–orbit coupling.", "The remaining notes are on the crystal's structure and ground state.", "Without spin–orbit coupling, the gap in r²SCAN+rVV10 of a halide of Tl or Pb is typically about 10% too narrow.", "With spin–orbit coupling a gap in r²SCAN+rVV10 is usually too narrow, so it needn't be nearer the real one than the gap without."], "structure": {"cell": {"a": 8.56, "c": 21.4}, "sites": [["K", "3a", 0, 0, 0], ["K", "3a", 0, 0, 0.4851], ["Tl", "3a", 0, 0, 0.2019], ["Sb", "3a", 0, 0, 0.6945], ["I", "9b", 0.0179, 0.4006, 0.4404], ["I", "9b", 0.0644, 0.6941, 0.2767]], "relaxed_in": "r²SCAN+rVV10", "starting_structure": "a calculated one from the Alexandria database"}, "values": {"mean_charges_e": {"K": 0.84, "Tl": 0.59, "Sb": 1.07, "I": -0.56}, "mean_basin_volumes_Å3": {"K": 23.5, "Tl": 32.2, "Sb": 23.2, "I": 54.9}}, "ground_state": {"method": "r²SCAN+rVV10", "program": "our DFT code", "energy_above_hull_meV_per_atom": 45, "magnetic_order": "none"}, "notes_on_the_results": {"notes": ["The basins leave out 5% of the cell, where the density is under 0.001 electrons per bohr³."]}, "run_times": {"this_property": ["Our DFT code, r²SCAN+rVV10 single point with Bader charges (10 atoms, 98 k-points): 55 s on 4 vCPUs (Intel Xeon)."]}}